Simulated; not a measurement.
{"formula": "TlSmMo2O8", "space_group": "Pbcn", "property": "band gap", "method": {"name": "HSE06, without phonons or spin–orbit coupling, but for the values that name the coupling", "program": "our DFT code"}, "notes": ["HSE06's band edges were sought on its k-mesh, at points where the ground state's bands lie at or near their edges, and where its own levels pointed to a narrower gap. So a place that symmetry doesn't fix is usually taken from those bands, and is only rough.", "Real 4f levels can lie within the gap, and absorb light below it.", "Coordinates of k are in the reciprocal axes of the conventional cell.", "The remaining notes are on the crystal's structure and ground state.", "Sm is calculated as trivalent, with its 4f electrons held in the core, so their moment and levels are left out. Its PAW file is pslibrary's, regenerated with an added f projector that was set by agreement with VASP.", "Sm's empty 4f level may really lie below the conduction band, and narrow the gap.", "The ground state's values with spin–orbit coupling are our DFT code's without it, plus the changes that VASP finds in r²SCAN, since our DFT code can't add it with our PAW files that hold 4f electrons in the core."], "structure": {"cell": {"a": 5.136, "b": 18.808, "c": 8.124}, "sites": [["Tl", "4c", 0, 0.2298, 0.25], ["Sm", "4c", 0, 0.9935, 0.25], ["Mo", "8d", 0.0188, 0.3992, 0.5168], ["O", "8d", 0.1069, 0.3141, 0.9758], ["O", "8d", 0.2231, 0.4013, 0.3424], ["O", "8d", 0.2371, 0.4085, 0.6872], ["O", "8d", 0.2476, 0.4638, 0.0027]], "relaxed_in": "r²SCAN", "starting_structure": "a calculated one from the Materials Project"}, "values": {"band_gap_eV": 4.32, "gap_type": "indirect", "valence_top_at": "near k = (0.38, 0.08, 0)", "conduction_bottom_at": "Γ", "least_direct_gap_eV": 4.46, "least_direct_gap_at": "Γ", "band_gap_with_spin_orbit_eV": 4.3, "least_direct_gap_with_spin_orbit_eV": 4.44}, "ground_state": {"method": "r²SCAN", "program": "our DFT code", "energy_above_hull_meV_per_atom": 0, "band_gap_eV": 3.55, "band_gap_with_spin_orbit_eV": 3.53, "magnetic_order_without_4f_moments": "none"}, "notes_on_the_results": {"notes": ["The gap with spin–orbit coupling is HSE06's, less the 0.02 eV that the coupling takes from the gap in VASP's r²SCAN on this structure. That is only an estimate. The least direct gap with it is estimated in the same way. The coupling can't be added in our DFT code, since our PAW files with 4f electrons in the core are only scalar-relativistic."], "on_the_method": {"known_error": "In our tests on 35 oxides of early transition metals to which it gave over 4 eV, HSE06's gap was always wider than the measured one, mostly an edge of absorption, by 1.0 eV on average."}}, "run_times": {"this_property": ["Our DFT code, HSE06 single point with band energies (48 atoms, 8 k-points, bands at 5 k-points): 4.6 min on 32 vCPUs (AMD EPYC)."]}}